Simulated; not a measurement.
{"formula": "ZnGa5O8", "space_group": "F-43m", "property": "electric field gradients and quadrupole couplings", "method": {"name": "r²SCAN", "program": "dft", "known_error": "In our tests on 74 crystals, 83 quadrupole couplings of various elements lay typically 10% from the measured ones, and within 25% four times in five, though small ones can be far off."}, "notes": ["The gradients are for atoms at rest. Vzz is the tensor's principal value of largest size. A coupling is the size of eQVzz/h, for the isotope's tabulated quadrupole moment Q (Stone, IAEA, INDC(NDS)-0833, 2021). A site's number counts its element's sites in the structure's order."], "caution": "Some of these results are doubtful; see the notes after them.", "structure": {"cell": {"a": 8.405}, "sites": [["Zn", "4a", 0, 0, 0], ["Ga", "4c", 0.25, 0.25, 0.25], ["Ga", "16e", 0.6262, 0.6262, 0.6262], ["O", "16e", 0.3855, 0.3855, 0.3855], ["O", "16e", 0.8631, 0.8631, 0.8631]], "relaxed_in": "r²SCAN", "starting_structure": "a calculated one from the Alexandria database"}, "values": {"sites": {"Zn": {"Vzz_1e21_V_per_m2": 0.0}, "Ga1": {"Vzz_1e21_V_per_m2": 0.0}, "Ga2": {"Vzz_1e21_V_per_m2": -1.78, "asymmetry": 0.0, "Vzz_axis": "along ⟨111⟩", "isotope": "69Ga", "quadrupole_coupling_size_MHz": 7.36, "highest_NQR_line_MHz": 3.68}, "O1": {"Vzz_1e21_V_per_m2": 3.84, "asymmetry": 0.0, "isotope": "17O", "quadrupole_coupling_size_MHz": 2.38, "highest_NQR_line_MHz": 0.714}, "O2": {"Vzz_1e21_V_per_m2": 1.29, "asymmetry": 0.0, "isotope": "17O", "quadrupole_coupling_size_MHz": 0.798, "highest_NQR_line_MHz": 0.239}}}, "ground_state": {"method": "r²SCAN", "program": "dft", "energy_above_hull_meV_per_atom": 103, "magnetic_order": "none"}, "notes_on_the_results": {"notes": ["By Löwdin's projections, Ga2's p orbital along the axis of Vzz holds 0.43 electrons, and the two across it 0.43 each on average. These counts move charge from anions to cations, so they compare only between sites with like neighbours, and to about 0.03 electron. In our tests an imbalance of under 0.2 electron followed the gradient poorly.", "At O1 and O2, a coarser mesh of k-points may change the gradient by up to a quarter, or by 0.04 × 10²¹ V/m² where it is small."]}, "run_times": {"this_property": ["r²SCAN single point with electric field gradients, 2 runs (14 atoms): 13 s (9×9×9 k-mesh) and 19 s (11×11×11 k-mesh) on 4 vCPUs (AMD EPYC).", "r²SCAN single point (14 atoms, 9×9×9 k-mesh): 19 s on 4 vCPUs (AMD EPYC).", "Together these used 3.4 vCPU-minutes."]}}